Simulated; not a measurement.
{"formula": "SmIr2Ge2", "space_group": "P4/nmm", "property": "electric field gradients and quadrupole couplings", "method": {"name": "r²SCAN", "program": "our DFT code", "known_error": "These runs use's own PAW data, which differ from the ground state's."}, "notes": ["The gradients are for atoms at rest. Vzz is the tensor's principal value of largest size. A coupling is the size of eQVzz/h, for the isotope's tabulated quadrupole moment Q (Stone, IAEA, INDC(NDS)-0833, 2021). A site's number counts its element's sites in the structure's order.", "Spin–orbit coupling is left out, which can move the gradients at and beside Ir. In our tests it moved some heavy elements' by next to nothing, and Bi's in Bi₂Se₃ by over half.", "In our tests on five metals of lanthanides with 4f in the core, each relaxed in both codes, our DFT code's and VASP's gradients at atoms other than the lanthanide and Pt differed by up to a quarter, and small ones and their asymmetries by more.", "Any hyperfine field from the 4f moments of Sm is left out.", "The remaining notes are on the crystal's structure and ground state.", "Sm is calculated as trivalent, with its 4f electrons held in the core, so their moment and levels are left out. Its PAW file is pslibrary's, regenerated with an added f projector that was set by agreement with VASP.", "The ground state's values with spin–orbit coupling are our DFT code's without it, plus the changes that VASP finds in r²SCAN, since our DFT code can't add it with our PAW files that hold 4f electrons in the core."], "caution": "Some of these results are doubtful; see the notes after them.", "structure": {"origin_choice": 2, "cell": {"a": 4.233, "c": 10.055}, "sites": [["Sm", "2c", 0.25, 0.25, 0.2545], ["Ir", "2a", 0.75, 0.25, 0], ["Ir", "2c", 0.25, 0.25, 0.6277], ["Ge", "2b", 0.75, 0.25, 0.5], ["Ge", "2c", 0.25, 0.25, 0.8686]], "relaxed_in": "r²SCAN", "starting_structure": "a calculated one from the Materials Project"}, "values": {"sites": {"Sm": {"Vzz_1e21_V_per_m2": null}, "Ir1": {"Vzz_1e21_V_per_m2": 8.06, "asymmetry": 0.0, "Vzz_axis": "along c", "isotope": "191Ir", "quadrupole_coupling_size_MHz": 159, "highest_NQR_line_MHz": 79.5}, "Ir2": {"Vzz_1e21_V_per_m2": -3.69, "asymmetry": 0.0, "Vzz_axis": "along c (towards a neighbouring Ge)", "isotope": "191Ir", "quadrupole_coupling_size_MHz": 72.8, "highest_NQR_line_MHz": 36.4}, "Ge1": {"Vzz_1e21_V_per_m2": -4.42, "asymmetry": 0.0, "isotope": "73Ge", "quadrupole_coupling_size_MHz": 20.9, "highest_NQR_line_MHz": 3.49}, "Ge2": {"Vzz_1e21_V_per_m2": -5.63, "asymmetry": 0.0, "isotope": "73Ge", "quadrupole_coupling_size_MHz": 26.7, "highest_NQR_line_MHz": 4.45}}}, "ground_state": {"method": "r²SCAN", "program": "our DFT code", "energy_above_hull_meV_per_atom": 0, "magnetic_order_without_4f_moments": "none"}, "notes_on_the_results": {"notes": ["In 10²¹ V/m², Vzz comes out as +5.07 (asymmetry 0.00) at Sm. That isn't given as a value, since the 4f electrons are frozen as a round shell, which leaves out their own gradient.", "By Löwdin's projections in our DFT code, Ir1's d orbitals hold 8.10 electrons, and dxy + dx²−y² − (dxz + dyz)/2 − dz² is −0.20, with z along the axis of Vzz; Ir2's d orbitals hold 8.14 electrons, and dxy + dx²−y² − (dxz + dyz)/2 − dz² is −0.05, with z along the axis of Vzz. These counts move charge from anions to cations, so they compare only between sites with like neighbours, and to about 0.03 electron. A positive imbalance makes Vzz more positive, but uneven p orbitals, which aren't counted, often outweigh it.", "The gradient at Ir1 and Ir2 is less sure than the known error says.", "At Ge1 and Ge2, a coarser mesh of k-points may change the gradient by up to a quarter, or by 0.04 × 10²¹ V/m² where it is small."]}, "run_times": {"this_property": ["Our DFT code, r²SCAN single point with electric field gradients (10 atoms, 2,250 k-points): 2.6 min on 4 vCPUs (Intel Xeon).", "Our DFT code, r²SCAN single point with electric field gradients on a coarser k-mesh as a check (10 atoms, 1,024 k-points): 56 s on 4 vCPUs (Intel Xeon).", "Our DFT code, r²SCAN single point (10 atoms, 486 k-points): 31 s on 4 vCPUs (AMD EPYC).", "Together these used 16 vCPU-minutes."]}}